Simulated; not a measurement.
{"material": "amorphous Dy₀.₇Ge₀.₃O₁.₆₅ on 4H-SiC", "family": "amorphous insulators on GaN and silicon carbide", "design": {"channel": "4H-SiC", "host": "Dy", "guest": "Ge", "share": 0.3, "nitrogen": 0}, "what": "one cell of amorphous Dy₀.₇Ge₀.₃O₁.₆₅", "formula": "Dy28Ge12O66", "method": "Quenched from the melt with the learned potential PET-MAD, which also gave the vibrations, and relaxed with its cell in r²SCAN (our DFT code). The gap with vibrations is from one snapshot, so its difference from the gap at rest is noisy. A gap is at Γ. It passes over one filled level for every 20 anions, and up to as many empty ones that are spread over fewer than ten atoms. The optical permittivity is from r²SCAN in VASP.", "check_against_measurements": {"summary": "Barriers for holes were compared with 18 photoemission values from three groups, mostly of simple oxides on GaN. A change of insulator within one group's values was 0.63 eV off, against 1.03 eV for predicting no change, but among the metal oxides alone it was hardly better than predicting no change. Barriers for electrons failed the same check (1.6 eV off, no better than no change), and oxynitrides, the interface's own dipole and the other properties are unchecked.", "properties": {"barrier for holes": {"bar": "missed, with an error in a change of 0.63 eV, where 0.5 was allowed and predicting no change gives 1.03", "least_change_taken_as_resolved": "0.65 eV"}}, "failed": {"barrier for electrons": "an error in a change of 1.63 eV, against a bar of 0.50 and 1.60 for predicting no change"}}, "known_limit": "Against 12 measured cases on GaN and SiC, ten of this method's conduction edges were within about 0.8 eV, as often high as low. MgO's was about 3 eV too low, and that of an oxide of Al and Ti 1.5 eV too high. So a change in the barrier for electrons between insulators was no better than predicting none. Where our DFT code holds a lanthanide's 4f shell in the core, it uses pslibrary's PAW files with an added f projector. That projector was set by agreement with VASP, so a repeat in VASP isn't wholly independent.", "caveats": ["The learned potential treated Dy as Y. DFT has Dy with its 4f shell in the core, so the edges leave out any 4f levels.", "By our own rule, a cell is partly crystallised if its cations' strongest Bragg peak is over half a perfect crystal's. Glassy ones have 0.15 to 0.4 of it, and some lie between.", "The hybrid's gaps of these glasses can miss those of real films by about 2 eV either way. Silica's is 9.9 eV against a measured 8.9 (Afanas'ev and Stesmans, 2000), and MgO's barriers on GaN are 2.3 eV for holes and 0.1 for electrons, against a measured 1.2 and 2.8 (Supardan and colleagues, 2019)."], "quench_ps": 14.4, "partly_crystallised": false, "density_g_cm3": 7.249, "optical_permittivity_zz": 3.546, "gap_ev": {"r2scan": 3.945, "hse06": 5.009, "dielectric_dependent_pbe0": 6.054, "dielectric_dependent_pbe0_with_vibrations": 5.625}, "cations": {"Dy": {"anions_around": 6.857, "median_bond_angstrom": 2.319}, "Ge": {"anions_around": 4.333, "median_bond_angstrom": 1.775}}, "largest_force_left_ev_angstrom": 0.033, "structure_from_learned_potential": {"lattice_angstrom": [[11.501, 0.0, 0.0], [0.0, 11.501, 0.0], [0.0, 0.0, 11.501]], "sites_fractional": [["O", 0.9751, 0.0969, 0.1228], ["O", 0.929, 0.1922, 0.3742], ["O", 0.9574, 0.8906, 0.7567], ["O", 0.9519, 0.3296, 0.9843], ["O", 0.1302, 0.9028, 0.6148], ["O", 0.3823, 0.7359, 0.464], ["Ge", 0.73, 0.9603, 0.2479], ["Ge", 0.0608, 0.3406, 0.875], ["Dy", 0.9466, 0.9997, 0.431], ["O", 0.7353, 0.0748, 0.1448], ["Dy", 0.5597, 0.0943, 0.0347], ["O", 0.78, 0.5966, 0.9305], ["O", 0.1144, 0.3663, 0.482], ["Ge", 0.0939, 0.4491, 0.35], ["Ge", 0.3786, 0.0813, 0.7035], ["O", 0.554, 0.1914, 0.2139], ["Dy", 0.4656, 0.8102, 0.3117], ["Ge", 0.2639, 0.9866, 0.2985], ["O", 0.558, 0.6194, 0.3906], ["O", 0.6994, 0.0059, 0.6582], ["Dy", 0.6087, 0.3427, 0.5887], ["Dy", 0.1872, 0.6773, 0.1646], ["Dy", 0.5888, 0.7094, 0.5533], ["O", 0.7601, 0.2536, 0.6628], ["O", 0.4334, 0.9449, 0.6595], ["O", 0.7506, 0.3669, 0.4479], ["Dy", 0.6938, 0.518, 0.3204], ["O", 0.3562, 0.9211, 0.9862], ["O", 0.3985, 0.9994, 0.3731], ["O", 0.81, 0.6257, 0.2092], ["Dy", 0.068, 0.0529, 0.7447], ["O", 0.1113, 0.0258, 0.9231], ["O", 0.4566, 0.181, 0.6162], ["O", 0.3938, 0.6434, 0.2065], ["Ge", 0.0079, 0.8034, 0.6418], ["O", 0.066, 0.4909, 0.8409], ["Dy", 0.4935, 0.8595, 0.8376], ["O", 0.0332, 0.5882, 0.0684], ["O", 0.777, 0.6437, 0.4712], ["Dy", 0.3778, 0.3349, 0.8798], ["O", 0.8554, 0.0837, 0.8329], ["O", 0.5395, 0.7097, 0.9679], ["O", 0.6899, 0.5278, 0.6521], ["Ge", 0.4703, 0.2584, 0.3236], ["Dy", 0.8409, 0.1746, 0.0038], ["Dy", 0.2876, 0.2693, 0.5466], ["Dy", 0.7756, 0.8785, 0.8148], ["O", 0.4228, 0.2382, 0.0326], ["O", 0.0335, 0.2749, 0.737], ["O", 0.1222, 0.7884, 0.9847], ["Ge", 0.8238, 0.5878, 0.6057], ["O", 0.9605, 0.5198, 0.3418], ["Dy", 0.5594, 0.0283, 0.5071], ["Dy", 0.6113, 0.5779, 0.826], ["O", 0.2368, 0.1213, 0.6626], ["O", 0.8671, 0.8967, 0.2643], ["O", 0.9323, 0.4832, 0.5974], ["O", 0.2826, 0.8481, 0.2396], ["O", 0.5729, 0.2171, 0.4339], ["O", 0.4621, 0.4834, 0.9755], ["O", 0.434, 0.4157, 0.5268], ["O", 0.1938, 0.2843, 0.9287], ["Dy", 0.3828, 0.5506, 0.3868], ["Dy", 0.5742, 0.3658, 0.0979], ["O", 0.9462, 0.8194, 0.5006], ["O", 0.5033, 0.4047, 0.2867], ["O", 0.3072, 0.7936, 0.8001], ["O", 0.6264, 0.8622, 0.1948], ["Ge", 0.8001, 0.1117, 0.6935], ["O", 0.4578, 0.631, 0.6899], ["Dy", 0.9715, 0.6545, 0.9045], ["Ge", 0.3914, 0.4957, 0.6567], ["O", 0.6294, 0.9578, 0.9182], ["Ge", 0.4575, 0.6146, 0.0654], ["O", 0.2003, 0.5511, 0.3194], ["O", 0.5906, 0.8592, 0.4508], ["O", 0.2812, 0.3916, 0.7093], ["O", 0.1294, 0.0272, 0.3688], ["Dy", 0.9147, 0.3006, 0.5401], ["O", 0.73, 0.0372, 0.3834], ["O", 0.4023, 0.1184, 0.8482], ["Dy", 0.9226, 0.4633, 0.1394], ["O", 0.6638, 0.2379, 0.9828], ["Dy", 0.0816, 0.1783, 0.2465], ["O", 0.0994, 0.6847, 0.6787], ["O", 0.2727, 0.5671, 0.5733], ["O", 0.7551, 0.3662, 0.188], ["O", 0.3122, 0.6672, 0.0074], ["O", 0.5977, 0.5646, 0.133], ["Dy", 0.7161, 0.7143, 0.0723], ["Dy", 0.0024, 0.909, 0.0839], ["Dy", 0.7382, 0.2217, 0.3143], ["Dy", 0.276, 0.7678, 0.6161], ["O", 0.6349, 0.7631, 0.7497], ["Dy", 0.2623, 0.1023, 0.9937], ["O", 0.3251, 0.2503, 0.363], ["O", 0.0523, 0.7874, 0.2249], ["O", 0.0768, 0.3637, 0.2243], ["O", 0.8735, 0.6981, 0.7009], ["O", 0.5053, 0.4162, 0.7484], ["Ge", 0.2672, 0.8022, 0.9441], ["Dy", 0.1141, 0.4962, 0.6573], ["O", 0.2411, 0.0844, 0.1802], ["Dy", 0.9209, 0.7147, 0.3368], ["O", 0.925, 0.0992, 0.599], ["O", 0.8638, 0.8191, 0.9852]]}, "structure_after_r2scan": {"lattice_angstrom": [[11.474, 0.304, -0.181], [0.304, 11.371, -0.303], [-0.181, -0.303, 11.391]], "sites_fractional": [["O", 0.9786, 0.1078, 0.1168], ["O", 0.9384, 0.169, 0.3779], ["O", 0.962, 0.8943, 0.764], ["O", 0.9508, 0.339, 0.9697], ["O", 0.1173, 0.9023, 0.599], ["O", 0.3852, 0.7333, 0.4732], ["Ge", 0.7047, 0.9524, 0.2272], ["Ge", 0.0597, 0.3473, 0.8656], ["Dy", 0.0148, 0.979, 0.4435], ["O", 0.7476, 0.0553, 0.125], ["Dy", 0.5546, 0.0857, 0.0205], ["O", 0.793, 0.5821, 0.9424], ["O", 0.1191, 0.3652, 0.4691], ["Ge", 0.0943, 0.4584, 0.3451], ["Ge", 0.3882, 0.0677, 0.7033], ["O", 0.5666, 0.1803, 0.2073], ["Dy", 0.4662, 0.801, 0.3147], ["Ge", 0.2861, 0.0102, 0.3104], ["O", 0.5529, 0.6113, 0.3919], ["O", 0.7137, 0.0083, 0.6611], ["Dy", 0.6199, 0.3459, 0.5823], ["Dy", 0.1866, 0.7103, 0.1772], ["Dy", 0.573, 0.7094, 0.5597], ["O", 0.7704, 0.253, 0.6592], ["O", 0.4383, 0.9222, 0.6661], ["O", 0.7606, 0.3597, 0.4422], ["Dy", 0.6935, 0.509, 0.3209], ["O", 0.3691, 0.941, 0.9978], ["O", 0.4281, 0.009, 0.3693], ["O", 0.7955, 0.6093, 0.2089], ["Dy", 0.0795, 0.0503, 0.7456], ["O", 0.1607, 0.9986, 0.9082], ["O", 0.4577, 0.1611, 0.6101], ["O", 0.3798, 0.6375, 0.2109], ["Ge", 0.9948, 0.801, 0.6423], ["O", 0.0716, 0.499, 0.8433], ["Dy", 0.4782, 0.8358, 0.8477], ["O", 0.0193, 0.6226, 0.0978], ["O", 0.7728, 0.6413, 0.4668], ["Dy", 0.3815, 0.3271, 0.8703], ["O", 0.8737, 0.1026, 0.8395], ["O", 0.5371, 0.6929, 0.9646], ["O", 0.6914, 0.5268, 0.6437], ["Ge", 0.4838, 0.2505, 0.3209], ["Dy", 0.8316, 0.1978, 0.01], ["Dy", 0.2873, 0.2466, 0.5349], ["Dy", 0.7664, 0.8743, 0.8048], ["O", 0.415, 0.2428, 0.0408], ["O", 0.0391, 0.2828, 0.7212], ["O", 0.1096, 0.8152, 0.0196], ["Ge", 0.8222, 0.5877, 0.6008], ["O", 0.9555, 0.5249, 0.3413], ["Dy", 0.5818, 0.025, 0.5038], ["Dy", 0.6221, 0.5686, 0.8249], ["O", 0.2427, 0.1094, 0.6634], ["O", 0.8131, 0.839, 0.2093], ["O", 0.9337, 0.48, 0.5977], ["O", 0.2787, 0.861, 0.2686], ["O", 0.5877, 0.2119, 0.4339], ["O", 0.4318, 0.4787, 0.9839], ["O", 0.4388, 0.4092, 0.5246], ["O", 0.193, 0.2807, 0.9157], ["Dy", 0.3799, 0.5431, 0.3861], ["Dy", 0.5631, 0.3639, 0.0973], ["O", 0.9287, 0.8208, 0.5027], ["O", 0.5148, 0.3972, 0.2895], ["O", 0.2824, 0.8091, 0.8088], ["O", 0.5839, 0.8767, 0.1754], ["Ge", 0.8167, 0.1115, 0.6961], ["O", 0.4491, 0.6305, 0.7026], ["Dy", 0.9698, 0.6646, 0.9182], ["Ge", 0.3927, 0.4898, 0.6569], ["O", 0.619, 0.945, 0.9052], ["Ge", 0.4419, 0.6187, 0.0635], ["O", 0.1909, 0.5668, 0.3229], ["O", 0.5982, 0.8468, 0.4494], ["O", 0.2864, 0.3844, 0.7012], ["O", 0.1773, 0.0766, 0.4064], ["Dy", 0.9241, 0.2909, 0.5426], ["O", 0.726, 0.0237, 0.3645], ["O", 0.4116, 0.1216, 0.8485], ["Dy", 0.9178, 0.4724, 0.1295], ["O", 0.6469, 0.2358, 0.9691], ["Dy", 0.0803, 0.1864, 0.2557], ["O", 0.0968, 0.684, 0.6642], ["O", 0.2723, 0.5632, 0.5722], ["O", 0.7689, 0.3429, 0.171], ["O", 0.3072, 0.71, 0.0208], ["O", 0.5868, 0.564, 0.1327], ["Dy", 0.7101, 0.7127, 0.0748], ["Dy", 0.9578, 0.9169, 0.1058], ["Dy", 0.7517, 0.2078, 0.3091], ["Dy", 0.2709, 0.7621, 0.6217], ["O", 0.6355, 0.7468, 0.7546], ["Dy", 0.2702, 0.1221, 0.007], ["O", 0.3385, 0.2523, 0.3535], ["O", 0.0326, 0.8532, 0.279], ["O", 0.0777, 0.3677, 0.215], ["O", 0.8694, 0.702, 0.701], ["O", 0.5127, 0.4132, 0.7497], ["Ge", 0.2411, 0.8565, 0.9516], ["Dy", 0.117, 0.4935, 0.6543], ["O", 0.2387, 0.0878, 0.1867], ["Dy", 0.903, 0.7168, 0.3354], ["O", 0.9379, 0.0913, 0.6007], ["O", 0.8499, 0.8157, 0.9732]]}, "run_times": ["r²SCAN and HSE06 on the channel's crystal in our DFT code (8 atoms): 8 s on 16 vCPUs (Intel Xeon).", "melt, quench and vibrations of the glass with PET-MAD, 6 runs (106 atoms): 1,355 to 1,672 s each on 4 vCPUs (Intel Xeon).", "r²SCAN relaxation of the glass in our DFT code, 6 runs (106 atoms): 428 to 1,085 s each on 16 vCPUs (Intel Xeon).", "levels of the glass in our DFT code, once with HSE06 and twice with dielectric-dependent PBE0, 6 runs (106 atoms): 385 to 547 s each on 16 vCPUs (Intel Xeon).", "melt and quench of the insulator on the channel with PET-MAD, 10 runs (278 atoms): 793 to 1,710 s each on 16 vCPUs (AMD EPYC, Intel Xeon).", "r²SCAN relaxation of the stack in our DFT code, 10 runs (374 atoms): 296 to 803 s each on 16 vCPUs (Intel Xeon)."]}